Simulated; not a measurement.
{"formula": "Sr2Ag4Ga3Al", "space_group": "P-4m2", "property": "Bader charges", "method": {"name": "r²SCAN, with Bader's analysis of the density", "program": "our DFT code", "known_error": "In our tests on over 100 crystals, our DFT code's and VASP's mean charges of an element differed by 0.01 e in the median, and by about 0.3 e at most, in perchlorates, where our DFT code's match a calculation with all the electrons."}, "notes": ["Sites are numbered by element in the order of the structure's list, and are given only where an element's atoms differ by 0.05 e or more.", "A Bader charge is not an oxidation state: in a salt it's usually smaller, and in an alloy it also counts how the atoms share the space.", "Our own script averages the atoms' charges, and gives any maximum of the density on a bond between two like atoms of a non-metal or metalloid to those atoms.", "Electrons between the atoms, as in an electride, count as an atom's unless the density has a maximum there."], "values": {"mean_charges_e": {"Sr": 1.4, "Ag": -0.85, "Ga": -0.1, "Al": 0.87}, "charges_of_unlike_sites_e": {"Ag1": -0.53, "Ag2": -0.54, "Ag3": -1.16}, "mean_basin_volumes_Å3": {"Sr": 19.6, "Ag": 25.4, "Ga": 20.6, "Al": 15.6}}, "structure": {"cell": {"a": 4.46, "c": 10.965}, "sites": [["Sr", "2g", 0, 0.5, 0.248], ["Ag", "1a", 0, 0, 0], ["Ag", "1b", 0.5, 0.5, 0], ["Ag", "2g", 0, 0.5, 0.6322], ["Ga", "1c", 0.5, 0.5, 0.5], ["Ga", "2g", 0, 0.5, 0.8725], ["Al", "1d", 0, 0, 0.5]], "relaxed_in": "r²SCAN", "starting_structure": "a calculated one from the Alexandria database"}, "ground_state": {"method": "r²SCAN", "program": "our DFT code", "energy_above_hull_meV_per_atom": 57, "magnetic_order": "none"}, "run_times": {"this_property": ["Our DFT code, r²SCAN single point with Bader charges (10 atoms, 384 k-points): 39 s on 4 vCPUs (AMD EPYC)."]}}